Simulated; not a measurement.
{"formula": "MgMn3CrO8", "space_group": "Cm", "property": "relaxed structure and formation energy", "method": {"name": "r²SCAN+U (U = 1.7 eV on Mn and 1 eV on Cr)", "program": "dft", "known_error": "On oxides and halides with a U in our tests, it missed measured formation enthalpies by 0.03 eV per atom and volumes by 1% on average. Its competing phases and elements may have used any of our builds. Put on one zero, their energies agreed within 0.13 meV per atom in nine of ten, but about one magnetic run in fifty ended in another state."}, "notes": ["A learned potential took the relaxation's first steps, and DFT finished it. No distortion of lower symmetry was looked for, except any that an order of spins or orbitals brings, so the crystal may be unstable against one.", "The hull is built from a list of measured and predicted phases of these elements, in the same method. Most of those were relaxed by a learned potential and then loosely by DFT, which in a few left the potential's cell as it was.", "The energies of the metals with a U, and of O₂, F₂ and Cl₂, each have a shift that is fitted to measured formation enthalpies.", "A label such as Mn1 counts that element's sites, in the structure's order.", "The formation energy is relative to hcp Mg, Mn's fitted energy, Cr's fitted energy and O₂'s fitted energy.", "The relaxed crystal is itself among the listed phases, one from the Materials Project.", "Its gap is called direct or indirect in the zone of the magnetic cell, which is twice as large as the crystal's primitive cell and folds its bands.", "In our tests on oxides, the gap in r²SCAN with a U missed measured ones by 0.5 eV on average, and was about as often too wide as too narrow.", "r²SCAN+U can choose the wrong magnetic order, or give one to a crystal that really has none."], "caution": "Some of these results are doubtful; see the notes after them.", "structure": {"cell": {"a": 10.148, "b": 5.749, "c": 5.814, "beta": 123.03}, "sites": [["Mg", "2a", 0, 0, 0], ["Mn", "2a", 0.3842, 0, 0.1288], ["Mn", "4b", 0.1314, 0.2557, 0.6225], ["Cr", "2a", 0.3836, 0, 0.6217], ["O", "2a", 0.1268, 0, 0.838], ["O", "2a", 0.1464, 0, 0.4118], ["O", "2a", 0.6156, 0, 0.8245], ["O", "2a", 0.6452, 0, 0.4271], ["O", "4b", 0.3618, 0.2271, 0.8609], ["O", "4b", 0.4125, 0.2239, 0.3963]], "relaxed_in": "r²SCAN+U (U = 1.7 eV on Mn and 1 eV on Cr)", "before_relaxation": {"source": "a calculated one from the Materials Project", "space_group": "Cm", "cell": {"a": 10.357, "b": 5.847, "c": 5.918, "beta": 123.64}, "sites": [["Mg", "2a", 0, 0, 0], ["Mn", "2a", 0.3861, 0, 0.1343], ["Mn", "4b", 0.1319, 0.2548, 0.6278], ["Cr", "2a", 0.3843, 0, 0.6242], ["O", "2a", 0.1291, 0, 0.8448], ["O", "2a", 0.1462, 0, 0.4145], ["O", "2a", 0.6182, 0, 0.8309], ["O", "2a", 0.6425, 0, 0.4292], ["O", "4b", 0.3634, 0.2268, 0.8643], ["O", "4b", 0.4116, 0.2255, 0.3992]]}}, "values": {"formation_energy_eV_per_atom": -2.15, "energy_above_hull_meV_per_atom": 47, "band_gap_eV": 1.01, "gap_is_direct": false, "least_direct_gap_eV": 1.32, "density_g_per_cm3": 4.31, "volume_Å3_per_atom": 10.94, "magnetic_order": "antiferromagnetic", "kind_of_order_is_decided_in_this_method": true, "net_moment_μB_per_formula_unit": 0.0, "dimensions_of_bonding": 3, "is_polar": true, "nearest_neighbours_Å": {"Mn–O": 1.86, "Mg–O": 1.96, "Cr–O": 1.97}, "neighbours": {"Mg": "4 O (2 at 1.96, 1 at 1.97 and 1 at 2.02 Å) [MgO₄ tetrahedron, angles 106 to 113°]", "Mn1": "6 O (4 at 1.92 to 1.95 and 2 at 2.21 to 2.24 Å) [MnO₆ octahedron, uneven bonds, angles 77 to 102°]", "Mn2": "6 O at 1.86 to 1.97 Å [MnO₆ octahedron, angles 83 to 97°]", "Cr": "6 O at 1.97 to 2.02 Å [CrO₆ octahedron, angles 81 to 99°]", "O1": "3 Mn (2 at 1.95 and 1 at 2.21 Å) and 1 Mg at 1.97 Å", "O2 and O5": "2 Mn at 1.95 to 1.97 Å, 1 Mg at 1.96 to 2.02 Å and 1 Cr at 2.01 to 2.02 Å", "O3 and O6": "2 Mn at 1.87 to 1.92 Å and 1 Cr at 1.97 to 1.98 Å", "O4": "3 Mn (2 at 1.86 and 1 at 2.24 Å, the nearest two 98° apart)"}, "shortest_distances_of_other_pairs_Å": {"Mn–Mn": 2.81, "Mn–Cr": 2.87, "Mg–Mn": 3.34, "Mg–Cr": 3.42}, "lowest_mixture_of_other_formulas": [{"formula": "Mg2Mn3O8", "space_group": "R-3m", "share_of_atoms": 0.5, "formation_energy_eV_per_atom": -2.27, "structure_is_by_analogy": true}, {"formula": "Mn3CrO6", "space_group": "Ia-3", "share_of_atoms": 0.256, "formation_energy_eV_per_atom": -2.129, "structure_is_from": "our own calculations"}, {"formula": "Cr2O3", "space_group": "R-3c", "share_of_atoms": 0.128, "formation_energy_eV_per_atom": -2.375, "structure_is_from": "the Materials Project"}, {"formula": "MnO2", "space_group": "P4_2/mnm", "share_of_atoms": 0.115, "formation_energy_eV_per_atom": -1.836, "structure_is_from": "the Materials Project"}], "energy_above_that_mixture_meV_per_atom": 47}, "notes_on_the_results": {"notes": ["Through its 4 O, Mg shares corners with 9 Mn and 3 Cr. Through its 6 O, each Mn shares edges with 4 Mn and 2 Cr, and corners with 3 Mg. Through its 6 O, Cr shares edges with 6 Mn, and corners with 3 Mg.", "Learned potentials relaxed some other structures of this formula and put them higher, and DFT didn't calculate them, so one may still be lower. The nearest is in space group P-1, and is estimated to lie about 45 meV per atom higher.", "Occupations of the d shells' natural orbitals, out of 1 for each spin, with U = 1 eV on Cr and 1.7 eV on Mn: Mn1, majority 1.00, 0.99 × 2, 0.98, 0.48 and minority 0.25, 0.16, 0.09, 0.06, 0.05; Mn2, majority 0.99 × 3, 0.52, 0.50 and minority 0.33, 0.30, 0.13, 0.11, 0.10; Cr, majority 0.98, 0.97 × 2, 0.32, 0.31 and minority 0.24 × 2, 0.10, 0.08 × 2.", "The electrons with a U may settle in several states, and this is the lowest that a search found in this cell."]}, "run_times": {"relaxation_and_ground_state": ["r²SCAN+U single point, 13 runs (spin-polarised): from 18 s (26 atoms, 24 k-points, light settings) to 32 s (13 atoms, 128 k-points, light settings) on 4 vCPUs (AMD EPYC), summing to 5.7 min.", "r²SCAN+U single point, 19 runs (spin-polarised): from 11 s (13 atoms, 5×5×5 k-mesh, light settings) to 33 s (13 atoms, 320 k-points) on 16 vCPUs (AMD EPYC), summing to 5.5 min.", "r²SCAN+U search for the lowest filling of the orbitals, 2 runs (spin-polarised, light settings): 23 s (26 atoms, 15 k-points) and 33 s (13 atoms, 16 k-points) on 4 vCPUs (AMD EPYC).", "r²SCAN+U relaxation, 3 runs (spin-polarised): from 25 s (13 atoms, 5×5×5 k-mesh, 7 steps) to 33 s (26 atoms, 64 k-points, 7 steps) on 16 vCPUs (AMD EPYC), summing to 86 s.", "r²SCAN+U single point with band energies, 3 runs (26 atoms, 160 k-points, spin-polarised): from 34 s (bands at 15 k-points) to 57 s (bands at 77 k-points) on 16 vCPUs (AMD EPYC), summing to 2.4 min.", "Together these used 2.9 vCPU-hours."]}}